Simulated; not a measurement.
{"formula": "Fe5Co2", "space_group": "I4/mmm", "property": "orbital make-up of the electronic states", "method": {"name": "r²SCAN, with Löwdin's projections of the states", "program": "our DFT code", "known_error": "In our tests on 61 crystals, our DFT code and VASP agreed within 0.05 eV on a centre and 1 point on a share nine times in ten, but another choice of orbitals often changes a share by 10 to 60% of itself, and typically moves a centre by 0.1 eV, or by 0.3 for an early metal's d and 0.7 for a metal's p."}, "notes": ["Our DFT code projects the states on free atoms' orbitals, made orthogonal by Löwdin's method, and our own script averages over energy, so counts and shares are approximate.", "A shell's centre is the mean energy of the middle 80% of its filled states, over all its element's atoms, and its marks are the means around their 10% and 90% points. Its count includes its share of the bonds, so a formally empty shell has one too.", "Energies are from the Fermi level, and states are counted down to −12 eV. A shell may have gaps between its marks, so its centre is a mean and needn't be a level. Weight in a distant band can pull a mark far out, and the centre too.", "Densities of states are of both spins, and are converged to about 5%, except beside narrow peaks and in dips. Those at the Fermi level are averaged over about 0.1 eV, so beside a steep edge they take in its tail.", "The rest of the states lies in shells that aren't named, such as most elements' outer s, or in no orbital, as between the atoms. Most metals' empty p shells aren't projected on, so their neighbours' counts and shares take in part of that weight.", "The remaining notes are on the crystal's structure and ground state.", "r²SCAN puts the magnetic metals Cr, Fe and Co too low in energy beside many of their compounds, so one that has been made can seem unstable, most of all where that element is among its competing phases.", "r²SCAN can give a metal moments that are too large, or that the real one lacks, and can choose the wrong order."], "values": {"filled_shells": {"Fe 3d": {"electrons_per_atom": 6.8, "centre_eV": -2.55, "lower_mark_eV": -4.7, "upper_mark_eV": -0.9}, "Co 3d": {"electrons_per_atom": 7.7, "centre_eV": -3.01, "lower_mark_eV": -5.1, "upper_mark_eV": -1.3}}, "states_at_the_fermi_level_per_eV_per_atom": 0.42, "mean_states_per_eV_per_atom_in_ranges_from_the_fermi_level": {"−1.5 to 0 eV": 1.06, "−0.3 to 0 eV": 0.44, "0 to 0.3 eV": 0.45, "0 to 1.5 eV": 0.71}, "shares_at_the_fermi_level_percent": {"Fe 3d": 62, "Co 3d": 19, "the rest": 19}, "states_at_the_fermi_level_per_eV_per_atom_of_its_element": {"Fe 3d": 0.37, "Co 3d": 0.28}}, "structure": {"cell": {"a": 2.835, "c": 20.036}, "sites": [["Fe", "2a", 0, 0, 0], ["Fe", "4e", 0, 0, 0.1454], ["Fe", "4e", 0, 0, 0.4283], ["Co", "4e", 0, 0, 0.2848]], "relaxed_in": "r²SCAN", "starting_structure": "a calculated one from the Alexandria database"}, "ground_state": {"method": "r²SCAN", "program": "our DFT code", "energy_above_hull_meV_per_atom": 59, "magnetic_order": "ferromagnetic"}, "notes_on_the_results": {"notes": ["Within 1.5 eV of the Fermi level the density of states, per eV and atom and averaged over about 0.1 eV, is highest (1.87) at the lower end of that range. Within 1.5 eV of the Fermi level it is lowest (0.42) at −0.05 eV.", "The remaining notes are on the crystal's structure and ground state.", "The crystal lies 59 meV per atom above another structure of this formula, one from Alexandria in space group R-3m."]}, "run_times": {"this_property": ["Our DFT code, r²SCAN single point with density of states (7 atoms, 13×13×13 k-mesh, 23×23×23 k-mesh for the density of states, spin-polarised): 49 s on 16 vCPUs (AMD EPYC)."]}}